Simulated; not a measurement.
{"formula": "KCeMgBr6", "space_group": "P-31c", "property": "electric field gradients and quadrupole couplings", "method": {"name": "r²SCAN+U (U = 1 eV on Ce)", "program": "dft", "known_error": "In our tests on 74 crystals, none a known magnet or with a U, 83 quadrupole couplings lay typically 10% from the measured ones, but small ones can be far off, and in four salts with nearly degenerate d orbitals Fe's Mössbauer splittings were mostly 1.6 to 3 times too large."}, "notes": ["The gradients are for atoms at rest. Vzz is the tensor's principal value of largest size. A coupling is the size of eQVzz/h, for the isotope's tabulated quadrupole moment Q (Stone, IAEA, INDC(NDS)-0833, 2021).", "Spin–orbit coupling is left out, which can move the gradients at and beside Ce. In our tests it moved some heavy elements' by next to nothing, and Bi's in Bi₂Se₃ by over half.", "The gradients are those of the magnetic state, whose order, uneven filling of the orbitals or slight distortion can give a site a gradient or an asymmetry that the structure's symmetry forbids. Where it makes a site's atoms differ, the largest is given. An NQR line leaves out the hyperfine field of that order, which would split it.", "The remaining notes are on the crystal's structure and ground state.", "In our tests on UO₂, CeO₂ and CeF₃, the gap in r²SCAN+U was about 1 to 3 eV too narrow (against the measured gaps in Chen and Kaltsoyannis, J. Phys. Chem. C 126, 11426, 2022; Lukens et al., Chemical Science, 2023; and Itoh et al., Journal of Luminescence, 2009).", "r²SCAN+U can choose the wrong magnetic order, or give one to a crystal that really has none."], "caution": "The crystal's structure or ground state is in some doubt; see the notes after the results.", "structure": {"cell": {"a": 7.28, "c": 14.119}, "sites": [["K", "2b", 0, 0, 0], ["Ce", "2c", "1/3", "2/3", 0.25], ["Mg", "2d", "2/3", "1/3", 0.25], ["Br", "12i", 0.0241, 0.3778, 0.6376]], "relaxed_in": "r²SCAN+U (U = 1 eV on Ce)", "starting_structure": "a calculated one from the Alexandria database"}, "values": {"sites": {"K": {"Vzz_1e21_V_per_m2": -0.29, "asymmetry": 0.0, "isotope": "39K", "quadrupole_coupling_size_MHz": 0.424, "highest_NQR_line_MHz": 0.212}, "Ce": {"Vzz_1e21_V_per_m2": null}, "Mg": {"Vzz_1e21_V_per_m2": -0.113, "asymmetry": 0.0, "isotope": "25Mg", "quadrupole_coupling_size_MHz": 0.542, "highest_NQR_line_MHz": 0.163}, "Br": {"Vzz_1e21_V_per_m2": -9.84, "asymmetry": 0.51, "Vzz_axis": "at 89° to its shortest bond (to Mg)", "isotope": "79Br", "quadrupole_coupling_size_MHz": 73.4, "highest_NQR_line_MHz": 38.2}}}, "ground_state": {"method": "r²SCAN+U", "program": "dft", "energy_above_hull_meV_per_atom": 31, "magnetic_order": "ferromagnetic", "kind_of_order_is_decided_in_this_method": false}, "notes_on_the_results": {"notes": ["In 10²¹ V/m², Vzz comes out as +3.24 (asymmetry 0.00) at Ce. That isn't given as a value, since the f shell may be partly filled, and this calculation can't be relied on for which of its orbitals are filled.", "By Löwdin's projections, Br's p orbital along the axis of Vzz holds 1.91 electrons, and the two across it 1.83 each on average. These counts move charge from anions to cations, so they compare only between sites with like neighbours, and to about 0.03 electron. In our tests an imbalance of under 0.2 electron followed the gradient poorly.", "The remaining notes are on the crystal's structure and ground state.", "The magnetic order is undecided, since the lowest states are too close to rank with confidence. The spins lie 7.3 Å or more apart and hardly couple, so they would be paramagnetic at all but the lowest temperatures.", "The electrons with a U may settle in several states, and this is the lowest that a search found in this cell."]}, "run_times": {"this_property": ["r²SCAN+U single point with electric field gradients (18 atoms, 75 k-points, spin-polarised): 33 s on 16 vCPUs (Intel Xeon).", "r²SCAN+U single point (18 atoms, 75 k-points, spin-polarised): 34 s on 16 vCPUs (Intel Xeon).", "Together these used 18 vCPU-minutes."]}}